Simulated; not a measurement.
{"formula": "Cu2TeS", "space_group": "P-4m2", "property": "plasma frequency and Fermi velocity", "method": {"name": "r²SCAN", "program": "The DFT code and BoltzTraP2 26.3.1", "known_error": "In our tests on 28 metals, its plasma frequencies missed the measured ones by 13% in the median and were mostly too high, most of all in the magnets Fe and FeSn, at 1.7 and 2.6 times the measured."}, "notes": ["BoltzTraP2 interpolated the bands from 224 irreducible k-points. The sums over the Fermi surface are at 300 K, without spin–orbit coupling. The plasma frequency is Drude's, unscreened. All electrons are taken to have one mean free path λ, which isn't calculated. Correlations that make electrons heavier are left out."], "structure": {"cell": {"a": 3.81, "c": 5.689}, "sites": [["Cu", "2g", 0, 0.5, 0.2967], ["Te", "1a", 0, 0, 0], ["S", "1c", 0.5, 0.5, 0.5]], "relaxed_in": "r²SCAN", "starting_structure": "a calculated one from the Alexandria database"}, "values": {"plasma_frequency_eV": 4.75, "rms_fermi_velocity_1e5_m_per_s": 5.69, "resistivity_times_mean_free_path_1e-16_ohm_m2": 13.3, "lowest_plasma_frequency_eV": 3.52, "highest_plasma_frequency_eV": 5.26, "resistivity_times_mean_free_path_along_best_axis_1e-16_ohm_m2": 10.8, "resistivity_times_mean_free_path_along_worst_axis_1e-16_ohm_m2": 24.6}, "ground_state": {"method": "r²SCAN", "program": "dft", "energy_above_hull_meV_per_atom": 1, "magnetic_order": "none"}, "notes_on_the_results": {"notes": ["The plasma frequency is 5.26 eV in the ab plane and 3.52 along c, with a root mean square of 4.75. On their own k-mesh, these sums have 0.55 states per eV and atom at the Fermi level.", "The resistivity times λ is 10.8 × 10⁻¹⁶ Ω m² in the ab plane and 24.6 along c, with a harmonic mean of 13.3."]}, "run_times": {"this_property": ["r²SCAN single point with band energies, 3 runs (4 atoms, 500 k-points): from 11 s (bands at 100 k-points) to 20 s (bands at 320 k-points) on 4 vCPUs (AMD EPYC), summing to 43 s.", "BoltzTraP2, band interpolation and Boltzmann transport, 2 runs (4 atoms, 4 bands): 8 s (100 irreducible k-points) and 8 s (224 irreducible k-points) on 4 vCPUs (AMD EPYC).", "Together these used 3.9 vCPU-minutes."]}}